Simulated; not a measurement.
{"formula": "CuScSnS3", "space_group": "P2_1/m", "property": "effective masses", "method": {"name": "r²SCAN without spin–orbit coupling or phonons, as the bare bands' conductivity masses, averaged over each edge's carriers at 300 K", "program": "The DFT code and BoltzTraP2 26.3.1", "known_error": "In our tests against HSE06 with spin–orbit coupling, r²SCAN's mean masses were 8% off for the electrons of 12 semiconductors and 13% off for the holes of nine, which were mostly too light."}, "notes": ["A carrier's mass is the harmonic mean over directions.", "The distance to the next band is the least at one k-point, among the states within 0.1 eV of the edge.", "Spin–orbit coupling on its heavy atoms can change the masses markedly.", "Coordinates of k are in the reciprocal axes of the conventional cell.", "The remaining notes are on the crystal's structure and ground state.", "r²SCAN puts Cu's and Ag's filled d levels too high, so such a compound's gap is typically 0.6 to 1.1 eV too narrow, and can close."], "values": {"electron_mass_mₑ": 0.67, "electron_masses_by_direction_mₑ": {"at 27° from [101]": 0.31, "along b": 1.0, "at 4° from [10−1]": 3.9}, "electron_density_of_states_mass_mₑ": 1.3, "effective_density_of_conduction_states_at_300_K_per_cm3": 3.6e+19, "conduction_bottom_at": "zone-boundary point k = (0.5, 0, 0)", "distance_to_the_next_conduction_band_eV": 0.32, "hole_mass_mₑ": 0.74, "hole_masses_by_direction_mₑ": {"at 7° from c": 0.46, "at 7° from the normal to the bc plane": 0.77, "along b": 1.7}, "hole_density_of_states_mass_mₑ": 0.78, "effective_density_of_valence_states_at_300_K_per_cm3": 1.7e+19, "valence_top_at": "Γ", "distance_to_the_next_valence_band_eV": 0.13}, "structure": {"cell": {"a": 3.849, "b": 9.764, "c": 6.662, "beta": 105.82}, "sites": [["Cu", "2e", 0.4496, 0.25, 0.9434], ["Sc", "2a", 0, 0, 0], ["Sn", "2e", 0.5986, 0.25, 0.5056], ["S", "2e", 0.0596, 0.25, 0.1491], ["S", "4f", 0.3795, 0.0578, 0.7375]], "relaxed_in": "r²SCAN", "starting_structure": "a calculated one from the Alexandria database"}, "ground_state": {"method": "r²SCAN", "program": "dft", "energy_above_hull_meV_per_atom": 39, "magnetic_order": "none"}, "run_times": {"this_property": ["r²SCAN single point with band energies, 5 runs (12 atoms, 40 k-points): from 9 s (bands at 78 k-points) to 18 s (bands at 292 k-points) on 16 vCPUs (AMD EPYC), summing to 66 s.", "BoltzTraP2, band interpolation and Boltzmann transport (12 atoms, 5 bands, 585 irreducible k-points): 8 s on 4 vCPUs (AMD EPYC).", "Together these used 18 vCPU-minutes."]}}